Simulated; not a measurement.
{"formula": "Li3NiIn2O6", "space_group": "C2/m", "property": "magnetic ordering temperature, exchange couplings and magnons", "method": {"name": "r²SCAN+U (U = 2.4 eV on Ni) fit to collinear orders' energies, with a classical Monte Carlo", "program": "The DFT code and UppASD 6.0.2", "known_error": "On oxides and fluorides with a U it was mostly too low, and came within a quarter of the measured ordering temperature for 7 of 9 in our first test but only 1 of 11 in a second, where it gave 0.1 to 2 times the measured one, and it was far too high for a ferromagnetic iodide."}, "notes": ["These values belong to the calculated collinear order, which may well not be the real one, and another order would have others.", "The couplings are from the energies of collinear orders, with the relaxed crystal held. 10 runs were made, in cells of up to 24 atoms. The k-meshes have 90 points.", "They are fitted to E = −Σ J e·e over pairs of unit vectors, so a positive J favours parallel spins. There are 5 couplings, out to 6.8 Å, which take in those of longer bonds. They have as many terms as there are energies, so nothing tests the fit.", "The model leaves out anisotropy, which can hold a collinear order against a small gain.", "The Curie–Weiss temperature is much rougher than an ordering temperature, and can have the wrong sign where couplings compete.", "A coupling's neighbours are the number of such pairs that an atom of its first site has, on average.", "With the same couplings, quantum spins S would have mean-field and Curie–Weiss temperatures (S + 1)/S times as large as these classical ones.", "With a U the couplings and magnons may still be too strong. Classical spins order too low, which can hide that in the temperature.", "The remaining notes are on the crystal's structure and ground state.", "In our tests on oxides, the gap in r²SCAN with a U missed measured ones by 0.5 eV on average, and was about as often too wide as too narrow.", "r²SCAN+U can choose the wrong magnetic order, or give one to a crystal that really has none."], "caution": "Some of these results are doubtful; see the notes after them.", "values": {"neel_temperature_K": null, "mean_field_temperature_K": null, "curie_weiss_temperature_K": -2.3, "model_keeps_the_order": false, "magnon_bandwidth_meV": null, "mean_spins_with_what_they_induce_μB": {"Ni": 1.0}, "chief_couplings": [{"pair": "Ni–Ni", "distance_Å": 5.14, "neighbours": 2, "spins": "opposed", "J_meV": -0.16}, {"pair": "Ni–Ni", "distance_Å": 5.28, "neighbours": 2, "spins": "parallel", "J_meV": -0.35}, {"pair": "Ni–Ni", "distance_Å": 5.37, "neighbours": 4, "spins": "opposed", "J_meV": 0.11}, {"pair": "Ni–Ni", "distance_Å": 6.11, "neighbours": 2, "spins": "opposed", "J_meV": -0.64}, {"pair": "Ni–Ni", "distance_Å": 6.84, "neighbours": 4, "spins": "parallel", "J_meV": 0.31}]}, "structure": {"cell": {"a": 5.284, "b": 9.357, "c": 5.135, "beta": 108.2}, "sites": [["Li", "2a", 0, 0, 0], ["Li", "4g", 0, 0.3542, 0], ["Ni", "2d", 0, 0.5, 0.5], ["In", "4h", 0, 0.1703, 0.5], ["O", "4i", 0.272, 0, 0.7217], ["O", "8j", 0.234, 0.3441, 0.7407]], "relaxed_in": "r²SCAN+U (U = 2.4 eV on Ni)", "starting_structure": "a calculated one from the Alexandria database"}, "ground_state": {"method": "r²SCAN+U", "program": "dft", "energy_above_hull_meV_per_atom": 47, "magnetic_order": "antiferromagnetic"}, "notes_on_the_results": {"notes": ["All of one atom's couplings add up to: Ni +1.68 meV. In such a sum each counts as positive where it favours this order. In the model, parallel spins lie 1.1 meV per spin above this order, with the structure held.", "Cooled in UppASD, the model ends in a spiral or canted state, 0.35 meV per spin below this order. That gain is 29.2% of the cooled state's energy. In that state the Ni–Ni pairs at 5.14 Å that are opposed in this order have a mean cosine of +0.19, and the Ni–Ni pairs at 5.28 Å that are parallel in this order have a mean cosine of −0.81.", "In a classical Monte Carlo (UppASD) the cooled state orders at 5.8 K, against 9.2 K in mean field. Since that state isn't the collinear order that was calculated, neither of its temperatures is given as a value.", "The remaining notes are on the crystal's structure and ground state.", "Started from a learned potential's guess instead, DFT relaxes the crystal into another form, with space group C2/m and 10.19 Å³ per atom, which is 9 meV per atom lower, and which the energy above the hull doesn't count."]}, "run_times": {"this_property": ["r²SCAN+U single point, 10 runs (24 atoms, 90 k-points, spin-polarised): 14 to 30 s each on 16 vCPUs (Intel Xeon), summing to 3.8 min.", "UppASD, classical Heisenberg Monte Carlo temperature scan with the model's ground state (2 spins and 14 couplings per cell, supercells of some thousands of spins): 32 s on 16 vCPUs (AMD EPYC).", "Together these used 69 vCPU-minutes."]}}